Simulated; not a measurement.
{"material": "perovskite SrHfO₃ with 2 Er for Hf and 1 O vacancy in 8 formula units, in the lowest arrangement found, stress-free", "wanted": "its permittivity, soft modes and gap, as a capacitor's dielectric", "series": ["perovskite SrMO₃ with 2 Er for M and 1 O vacancy in 8 formula units, in the lowest arrangement found, stress-free: M changes", "perovskite SrHfO₃ with 2 M for Hf and 1 O vacancy in 8 formula units, in the lowest arrangement found, stress-free: M changes", "perovskite AHfO₃ with 2 Er for Hf and 1 O vacancy in 8 formula units, in the lowest arrangement found, stress-free: A changes"], "method": "Plane-wave PAW DFT in VASP 6.6.1 (a patched build, r10), at 0 K and without spin, in a neutral periodic cell, Sr₈Hf₆Er₂O₂₃. It has a cutoff of 600 eV, mostly the GW potentials, a correction for Pulay stress, and 8 k-points, moved a quarter of a step off Γ. The 4f shell of Er is held in the core. The learned potential PET-MAD relaxed all 11 distinct arrangements of the added and missing atoms. It then searched for distortions from 188 shaken starts, and PBEsol relaxed its lowest 3 minima and went on from the lowest. The arrangements had two searches, of which the second and longer favoured symmetric ones, and replaced the first only if PBEsol put it 3 meV per formula unit lower. As the cell repeats, its added Er atoms form endless rows of sites under 4 Å apart. Each functional relaxed the atoms and the lattice itself, and went on downhill wherever a vibration at Γ was unstable, alone or with a strain, whose stiffness was taken from the learned potential. So only distortions with this cell's period were tried. Force constants are by central differences: along all 114 directions in PBEsol, and along the soft and polar ones (18 in r²SCAN+rVV10 and 20 in the LDA) in the others, with PBEsol's between the rest. Optical permittivities and Born charges are by perturbation theory, which VASP doesn't have for meta-GGAs. So each permittivity that is labelled r²SCAN+rVV10 has that functional's structure and forces, but PBEsol's optical part and Born charges on that structure. For fields of 1 MV/cm, the atoms are relaxed at fixed strain under the field's forces on their zero-field Born charges, with the symmetry that the field leaves. Gaps are on a finer mesh through Γ. A hybrid's is for the r²SCAN+rVV10 structure, as PBEsol's gap there plus the hybrid's change from it on a coarse mesh. The dielectric-dependent hybrid is PBE0 with its share of exact exchange set to 1 over PBEsol's mean optical permittivity there.", "definitions": "Permittivities are relative and at fixed strain, for one domain with classical ions at 0 K, and have no part from moving walls, hopping defects or carriers. a, b and c are the conventional axes of the ideal perovskite structure, as this cell deforms them. Where it shears them, values along a, b and c are along the three perpendicular directions that lie nearest to them. A mean is a third of the trace. A numerical range is for every force constant being 0.1 eV/Å² stiffer or softer, and a permittivity is given as over a value where a direction that carries a dipole is too flat to resolve. The permittivity between two fields is the change in electric displacement over the change in field, each applied to the relaxed cell. An axis's soft mode is the lowest transverse vibration that gives at least a tenth of the ions' permittivity along it, or else the one that gives most. Where several give about a tenth, a slight change in the forces can change which that is. A negative frequency is an imaginary one. A polar distortion is one that allows a polarisation which the ions on their ideal sites wouldn't, and may be only a dopant's off-centring. Shifts are from the nearest ideal sites, less the anions' mean shift. Their polarisation has no part from the electrons, and includes that of the atoms that move around a dopant or vacancy, which isn't ferroelectricity. Space groups hold within 0.012 Å, and coordinations are Hoppe's effective ones. A cell's framework is the bonds of the cations on Hf's sites, up to 1.3 times each one's mean length. The cell counts as its phase while it keeps most of the ideal framework's bonds, gains few others, and keeps roughly its shape, so it may be tilted, distorted, or rebuilt around a dopant.", "known_errors": ["Against measurements, where the first method is judged by marks that were set beforehand. In these checks alone, a cell with any polar distortion counts as having a 1/ε of 0, since none of the measured crystals is ferroelectric.", "1/ε of zirconates, hafnates, scandates and like perovskites at room temperature, in r²SCAN+rVV10, PBEsol and the LDA: 22 values are off by a mean 10%, 13% and 11%, or with signs −2.5%, −8% and −2.3% (mark 20%). That passes.", "1/ε between undoped oxides or their axes, in r²SCAN+rVV10, PBEsol and the LDA: 20 changes are off by 23%, 24% and 26% of their mean size (mark 50%); the sign is right in 20, 20 and 20 of 20 (mark 80%). That passes. Scored again afterwards, with each polar cell's own permittivity: 20 changes are off by 24%, 26% and 26% of their mean size; the sign is right in 20, 19 and 20 of 20.", "1/ε with doping or alloying, in rutile, perovskites and MgO, where Al in rutile has only a sign, in r²SCAN+rVV10, PBEsol and the LDA: 7 changes are off by 132%, 122% and 136% of their mean size (mark 50%); the sign is right in 8, 5 and 7 of 10 (mark 80%). That misses. Scored again afterwards, with each polar cell's own permittivity: 7 changes are off by 62%, 72% and 63% of their mean size; the sign is right in 8, 6 and 7 of 10.", "The permittivity in a field has no check against measurements for such oxides.", "Undoped oxides' soft modes at room temperature, in r²SCAN+rVV10, PBEsol and the LDA: 11 values are off by a mean 17%, 27% and 15%, or with signs −14%, −27% and −9% (mark 15%). That misses.", "Undoped oxides' lattice constants at room temperature, in r²SCAN+rVV10, PBEsol and the LDA: 12 values are off by a mean 0.2%, 0.3% and 1.2%, or with signs −0.2%, −0.3% and −1.2% (mark 0.5%). That passes.", "Undoped oxides' optical permittivity, which for the first method is PBEsol's on its structure, in r²SCAN+rVV10, PBEsol and the LDA: 7 values are off by a mean 15%, 16% and 15%, or with signs 15%, 16% and 15% (mark 10%). That misses.", "Undoped oxides' gaps, mostly optical ones, in HSE06, the dielectric-dependent hybrid, r²SCAN+rVV10, PBEsol and the LDA: 18 values are off by a mean 8%, 6%, 29%, 42% and 40%, or with signs −2.6%, 3.0%, −29%, −42% and −40% (mark 10%); 11 changes are off by 38%, 20%, 38%, 48% and 43% of their mean size (mark 50%); the sign is right in 10, 11, 10, 9 and 10 of 11 (mark 80%). That passes.", "A ferroelectric cell's permittivity is that of one frozen domain. So a dopant or strain that makes it more polar can lower it here, and yet raise it at room temperature, by bringing the Curie point nearer. No such permittivity has a check against measurements.", "A finer k-mesh moved a soft mode's force constant by up to 0.1 eV/Å² in rutile, anatase and SrTiO₃, which is about 3% of a permittivity of 100, and 30% of one of 1,000. Equivalent axes can differ by as much. Four cases were repeated whole on finer meshes, which moved their gaps by under 1%.", "In the first 63 repeats in Quantum ESPRESSO, with other potentials, PBEsol's 1/ε differed by a median 3%. Soft crystals differed more: KTaO₃'s permittivity was about 330 here and 2,500 there, and BaO's 109 and 75.", "A doped cell is one arrangement, and not an average over them. So the arrangement, and the cell's shape, can decide the sign of a change, and of a trend with the share.", "The learned potential slightly favours polar forms. Of the first 135 cells that were searched again from another seed, two ended lower, by 1 and 4 meV per formula unit. "], "static_permittivity_along_a_b_c": {"r²SCAN+rVV10": [29.3, 24.1, 24.1], "PBEsol": [33.3, 25.5, 26.0], "LDA": [30.9, 23.8, 24.5]}, "mean_static_permittivity": {"r²SCAN+rVV10": 25.9, "PBEsol": 28.3, "LDA": 26.4}, "principal_static_permittivities": {"r²SCAN+rVV10": [22.6, 25.7, 29.3], "PBEsol": [24.4, 27.2, 33.3], "LDA": [23.0, 25.3, 30.9]}, "optical_permittivity_along_a_b_c": {"PBEsol on the r²SCAN+rVV10 structure": [4.36, 4.31, 4.31], "PBEsol": [4.35, 4.31, 4.31], "LDA": [4.38, 4.34, 4.33]}, "along a (the most polarisable axis in PBEsol)": {"static_permittivity's_numerical_range": {"r²SCAN+rVV10": [28.2, 30.7], "PBEsol": [31.7, 35.4], "LDA": [29.4, 32.8]}, "permittivity_between_fields_of_±1_MV_per_cm": {"r²SCAN+rVV10": 29.3, "PBEsol": 33.3, "LDA": 30.8}, "polarisation_gained_in_each_field_uC_per_cm2": {"r²SCAN+rVV10": [2.5, 2.5], "PBEsol": [2.86, 2.86], "LDA": [2.64, 2.64]}, "energy_stored_in_each_field_J_per_cm3": {"r²SCAN+rVV10": [1.26, 1.26], "PBEsol": [1.43, 1.43], "LDA": [1.32, 1.32]}}, "soft_mode_along_a_b_c_per_cm": {"r²SCAN+rVV10": [71, 221, 221], "PBEsol": [64, 214, 214], "LDA": [65, 221, 221]}, "its_share_of_the_ions'_permittivity": {"r²SCAN+rVV10": [0.12, 0.14, 0.12], "PBEsol": [0.14, 0.14, 0.14], "LDA": [0.14, 0.09, 0.15]}, "the_cell's_lowest_and_highest_optical_vibration_per_cm": {"PBEsol": [36, 792]}, "gap_eV": {"r²SCAN+rVV10": 3.07, "PBEsol": 2.79, "LDA": 2.76, "HSE06": 4.23, "dielectric-dependent hybrid": 4.79}, "dielectric-dependent_hybrid's_share_of_exact_exchange": 0.231, "space_group": {"r²SCAN+rVV10": "Pm, with a polar distortion", "PBEsol": "Pm, with a polar distortion", "LDA": "Pm, with a polar distortion"}, "a_b_c_A": {"r²SCAN+rVV10": [4.082, 4.113, 4.122], "PBEsol": [4.08, 4.108, 4.116], "LDA": [4.042, 4.073, 4.081]}, "angles_deg": {"r²SCAN+rVV10": [89.5, 90.0, 90.0], "PBEsol": [89.4, 90.0, 90.0], "LDA": [89.4, 90.0, 90.0]}, "volume_per_formula_unit_A3": {"r²SCAN+rVV10": 69.21, "PBEsol": 68.99, "LDA": 67.17}, "mean_polar_shift_of_Hf_along_a_b_c_A": {"r²SCAN+rVV10": [0.0, 0.024, -0.027], "PBEsol": [0.0, 0.024, -0.029], "LDA": [0.0, 0.025, -0.028]}, "polarisation_of_the_ions'_shifts_by_formal_charges_uC_per_cm2": {"r²SCAN+rVV10": 3.0, "PBEsol": 3.3, "LDA": 3.3}, "mean_angle_at_the_anions_that_join_octahedra_deg": {"r²SCAN+rVV10": 155.7, "PBEsol": 154.7, "LDA": 153.9}, "what_explains_them_in_r²SCAN+rVV10": {"by_element": {"Sr": {"mean_bond_A": 2.667, "shortest_bond_A": 2.43, "coordination": 7.5, "largest_shift_A": 0.28, "mean_PBEsol_born_charge_along_a_b_c_e": [2.52, 2.45, 2.48]}, "Hf": {"mean_bond_A": 2.084, "shortest_bond_A": 2.064, "coordination": 6.0, "largest_shift_A": 0.04, "mean_PBEsol_born_charge_along_a_b_c_e": [5.68, 5.53, 5.47]}, "Er": {"mean_bond_A": 2.137, "shortest_bond_A": 2.03, "coordination": 4.9, "largest_shift_A": 0.12, "mean_PBEsol_born_charge_along_a_b_c_e": [2.86, 4.22, 4.27]}, "O": {"largest_shift_A": 0.68, "mean_PBEsol_born_charge_along_a_b_c_e": [-2.61, -2.66, -2.66]}}, "framework's_bonds": {"ideal": 46, "lost": 0, "new": 0}, "cations_on_the_sites_beside_each_anion_vacancy": ["Er Er"], "valence_edge": {"over_the_mean_potential_at_the_oxygen_cores_eV": 121.66, "elements'_shares": {"O": 0.86, "Er": 0.09}}, "conduction_edge": {"over_the_mean_potential_at_the_oxygen_cores_eV": 124.73, "elements'_shares": {"Er": 0.52, "Sr": 0.23, "O": 0.21}}}, "changes": {"from": "perovskite SrHfO₃, stress-free", "1000 over the mean static permittivity": {"r²SCAN+rVV10": 2.3, "PBEsol": 2.0, "LDA": 1.9, "methods_agree_on_the_sign": "yes"}, "the permittivity between fields of ±1 MV/cm along the most polarisable axis": {"r²SCAN+rVV10": 1.2, "PBEsol": 1.9, "LDA": 1.6, "methods_agree_on_the_sign": "yes"}, "the gap, in eV": {"r²SCAN+rVV10": -1.71, "PBEsol": -1.39, "LDA": -1.38, "HSE06": -1.63, "dielectric-dependent hybrid": -1.6, "methods_agree_on_the_sign": "yes"}}, "r²SCAN+rVV10_structure": {"cell_A": [[8.164, 0.0, 0.0], [0.0, 8.226, 0.033], [0.0, 0.033, 8.244]], "fractional_positions": {"Sr": "0.0000 0.9711 0.9989; 0.0000 0.9915 0.4761; 0.0000 0.4959 0.9842; 0.0000 0.4875 0.4846; 0.5000 0.0178 0.0160; 0.5000 0.9975 0.5052; 0.5000 0.5197 0.0239; 0.5000 0.5328 0.4957", "Hf": "0.2524 0.2525 0.2476; 0.2488 0.7524 0.2476; 0.2522 0.7517 0.7474; 0.7476 0.2525 0.2476; 0.7512 0.7524 0.2476; 0.7478 0.7517 0.7474", "Er": "0.2363 0.2451 0.7555; 0.7637 0.2451 0.7555", "O": "0.3114 0.2837 0.0053; 0.0000 0.2937 0.2173; 0.2158 0.0012 0.2159; 0.2165 0.2182 0.4935; 0.0000 0.2104 0.8242; 0.3147 0.9935 0.7729; 0.2167 0.7220 0.9983; 0.0000 0.7270 0.2847; 0.2844 0.5038 0.2782; 0.2828 0.7802 0.4955; 0.0000 0.8039 0.7256; 0.2121 0.5063 0.7125; 0.6886 0.2837 0.0053; 0.5000 0.2112 0.2897; 0.7842 0.0012 0.2159; 0.7835 0.2182 0.4935; 0.6853 0.9935 0.7729; 0.7833 0.7220 0.9983; 0.5000 0.7782 0.2169; 0.7156 0.5038 0.2782; 0.7172 0.7802 0.4955; 0.5000 0.6907 0.7669; 0.7879 0.5063 0.7125"}}, "run_times": ["a search with the learned potential PET-MAD (39 atoms): 265 s on 16 vCPUs (AMD EPYC).", "a search with the learned potential PET-MAD (39 atoms): 350 s on 32 vCPUs (AMD EPYC).", "PBEsol relaxation in VASP, 4 runs (39 atoms): 225 to 622 s each on 32 vCPUs (AMD EPYC, Intel Xeon).", "PBEsol forces on displaced atoms in VASP, 8 runs (39 atoms): 1,359 to 3,621 s each on 32 vCPUs (AMD EPYC, Intel Xeon).", "r²SCAN+rVV10 relaxation in VASP (39 atoms): 983 s on 32 vCPUs (AMD EPYC).", "PBEsol permittivity and Born charges by perturbation theory in VASP, 2 runs (39 atoms): 1,863 to 2,500 s each on 32 vCPUs (AMD EPYC, Intel Xeon).", "r²SCAN+rVV10 forces on displaced atoms in VASP, 5 runs (39 atoms): 909 to 1,233 s each on 32 vCPUs (AMD EPYC, Intel Xeon).", "r²SCAN+rVV10 relaxation under constant forces in VASP (39 atoms): 1,174 s on 32 vCPUs (Intel Xeon).", "r²SCAN+rVV10 levels on a fine mesh in VASP (39 atoms): 831 s on 32 vCPUs (AMD EPYC).", "PBEsol relaxation under constant forces in VASP (39 atoms): 235 s on 32 vCPUs (Intel Xeon).", "PBEsol levels on a fine mesh in VASP, 2 runs (39 atoms): 420 to 721 s each on 32 vCPUs (AMD EPYC, Intel Xeon).", "LDA relaxation in VASP (39 atoms): 382 s on 32 vCPUs (Intel Xeon).", "LDA forces on displaced atoms in VASP, 4 runs (39 atoms): 255 to 924 s each on 32 vCPUs (AMD EPYC, Intel Xeon).", "LDA permittivity and Born charges by perturbation theory in VASP (39 atoms): 1,409 s on 32 vCPUs (AMD EPYC).", "LDA relaxation under constant forces in VASP (39 atoms): 274 s on 32 vCPUs (AMD EPYC).", "LDA levels on a fine mesh in VASP (39 atoms): 355 s on 32 vCPUs (Intel Xeon).", "HSE06 single point in VASP (39 atoms): 1,506 s on 32 vCPUs (Intel Xeon).", "dielectric-dependent hybrid single point in VASP (39 atoms): 1,398 s on 32 vCPUs (AMD EPYC)."]}